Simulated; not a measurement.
{"film": "amorphous Ga–Zn oxide (Ga:Zn = 1:5)", "defect": "one added H", "series": "Added H atoms in amorphous Ga–Zn oxide (Ga:Zn = 1:5), from site to site", "method": "Plane-wave PAW DFT in our DFT code, at the one k-point (¼, ¼, ¼) and at the film's own fixed lattice. r²SCAN found the structures, with the middle of a smooth cutoff at 330 eV in the searches and then at 540 eV. HSE06, DD-PBE0 and HISS are single points at those structures, at 510 eV. DD-PBE0 has 1/ε∞ = 0.288 of exact exchange, by the film's calculated ε∞, and HISS is a double range-separated hybrid. An even number of electrons was relaxed without spin, and then tested for a lower magnetic state in r²SCAN, but in the hybrids only at saddles with a narrow gap. \"HSE06, relaxed\" is no single point, but has each structure converged again in HSE06. At each charge DFT relaxed starting structures about the site, and for a full shell that stayed there a learned potential proposed more. The lowest form at the site was taken, which needn't be the lowest in the cell. Where hops were searched, it then settled, step by step, into any lower minimum that it reaches with its electrons kept, either over less than 0.2 eV or, if that minimum is no hop away, by a way no higher than its lowest hop. Values are for the settled form unless they say otherwise. H was searched throughout one sphere, of radius 3.5 Å about an O, so its forms lie at different places. At +1 it's a hydroxyl. At −1 it was searched as H⁻ on metal, and separately as a hydroxyl beside two electrons that metals trap within 4.2 Å of the H, and a level takes the lower of those in each method unless it says otherwise. That second search mostly began by drawing two metals together as the O between them made way. It had no learned potential, hops or settling, so how fast its form arises is unknown, and charge 0 wasn't started from it. A hop moves an O or H by over 1.5 Å to another site, or changes what an H is bonded to. It keeps any trapped electrons at every minimum and saddle on its way, and in r²SCAN has a barrier back of at least 0.15 eV. Its barrier is r²SCAN's highest saddle over the start, with no zero-point energy or correction for images. Where it has several, those within 0.1 eV of that one were tested too, and some lower ones, as where its prefactor is large. Its rate adds the waiting time over any of them that lengthens the wait by a quarter or more in some method. An untested one may still be the slowest. A rate is along that one way, and counts no time in any minimum but the start. A hop's end may fall further. A single hop may be undone, so these aren't the activation energies of diffusion. Climbing-image nudged elastic bands (NEBs) ran towards the likeliest neighbouring minima. A saddle was sought at each hump, and any that converged was relaxed down both sides, until saddles, or NEBs with no hump, joined the two ends, or a few rounds had run. The lowest hops found are given, with each sort of end in turn. Rates are from harmonic transition-state theory with quantum modes and no thermal expansion, times Skodje and Truhlar's tunnelling factor for a parabolic barrier. A prefactor is one saddle's rate divided by exp(−barrier/kT), so it includes the zero-point energy, which the barrier leaves out. Every method's rate has r²SCAN's prefactor, in which any other mode within 15 cm⁻¹ of zero counts as 15. The modes are the whole cell's, at the lower cutoff. Structures and charges are r²SCAN's. In, Ga and Zn count as bonded to O within 2.65, 2.35 and 2.5 Å, and to H within 2.45, 2.2 and 2.25. A bond to O is broken or made if it passes that by 0.15 Å on both sides. Coordinates are in Å from the O, the vacant site, the H or the middle of two H.", "film's_making": "The film is modelled by 7 cubic, periodic and stoichiometric cells of 150 atoms, with no surface and no hydrogen of their own. A learned potential cooled each from a melt, at 30 K/ps from 1,900 to 700 K, at no pressure. Most compositions were cooled more slowly, but those like this one then tend to crystallise. 1 more of this film's cells was dropped for beginning to crystallise. r²SCAN relaxed the cells to zero pressure, though a cube keeps a shear stress of about 1 GPa, and aged them: it put a vacancy (neutral, and +2) or a proton at each O, or a hydride beside each metal atom, relaxed, undid that and relaxed again, and kept any form that was over 0.04 eV lower with no O–O or metal–metal bond. A wider search can still find lower ones. A sputtered or ALD film isn't made so, and its structure may differ.", "known_errors": "At 34 sites r²SCAN's search was repeated with twice the effort and another seed. Of their 50 lowest barriers, 37 stayed within 0.05 eV. The rest moved by a median of 24%, and three several-fold, mostly as the defect began in another form. At the full cutoff and with opposite finite differences, 12 hops' r²SCAN prefactors moved by 0.08 of a decade (root mean square; 20%), but the harmonic approximation itself wasn't tested. Converged again in cells eight times as large, in r²SCAN at the lower cutoff, 61 barriers moved by 0.10 eV (root mean square; 12% of their mean), and most where the defect rearranges the film widely. Nine more had saddles whose filled level lay over r²SCAN's conduction edge or within 0.3 eV of it, and at least four of those ionised. Even with their electrons kept at the defect, the nine fell by 25% on average (17% in HSE06 at those structures), and two by over 75%. At the same structures, 31 r²SCAN barriers differed in VASP by 0.05 eV (root mean square; 6%). Against the RPA at the same structures, 36 barriers of defects with H were on average 12% lower in r²SCAN, and 7 to 8% in HSE06 and DD-PBE0, while HISS's scattered by 12%. For 24 of bare vacancies, the root mean square difference was 5% in HSE06 and DD-PBE0, 10% in r²SCAN and 14% in HISS. ", "lab_check": "We found no measurement of single hops in a film, or of H⁻'s, so only H⁺'s long-range diffusion was tested. For H⁺ in crystalline In₂O₃, HSE06's diffusivity at 450 °C was 6 times the measured one, within our bar of 30 times, but its activation energy was 44% (0.21 eV) too high, which misses our bar of 25%. In amorphous InGaZnO₄, HSE06's diffusivity (a geometric mean of eight cells) was off from four measured ones by a factor of 12 (from the logarithms' root mean square), within the bar of 30, being about 12 times too low at 100 °C and 19 times too high at 400. Its activation energy was 54% (0.44 eV) over the slope through those four, which misses the bar of 25%, and the other methods' were 46 to 68% over. The search was widened after the first comparison, in which HSE06 had a factor of 14 and 61%. The four are from one study, by way of a later paper's figure, of films rich in H whose ratio we took to be 1:1:1, and don't lie on one line: deuterium's slope up to 200 °C is 0.89 eV, and H's from 300 °C is 1.29. In crystalline ZnO, where we set no bar as measured slopes disagree, HSE06's diffusivity at 300 °C was about 85 times two measured ones, which traps may lower. Models of films' anneals and transistors' drift that were built on like calculations have missed their tests against measurements.", "cell": {"atoms": "Ga12 Zn60 O78", "side_Å": 12.46, "film's_density_g/cm³": 5.27}, "site": "cell 4, site 141, an O that was chosen at random, apart from its cell's others", "charges": [{"charge": "+1", "start": {"hydrogen_is": "a hydroxyl", "hydrogen": [{"nearest_O_Å": 0.994, "next_O_Å": 1.67, "between_those_O_Å": 2.65, "nearest_O's_metals": "Zn at 1.94 Å (4 O), Zn at 2.01 Å (4 O), Zn at 2.10 Å (4 O)", "Bader_charge_e": 0.63}]}, "search": "26 relaxations at neighbouring places, 34 NEBs and 45 saddles", "hops": [{"hop": "the proton moves to another O", "saddles_on_the_way": 2, "at_the_highest": "a rearrangement on the way", "H_moves_Å": [2.52], "film's_change": {"furthest_move": "O by 0.94 Å", "move_over_0.5_Å": "1 O and 4 Zn", "bonds_broken": "3 Zn–O", "bonds_made": "2 Zn–O"}, "saddle": {"its_unstable_mode_moves_most": "H", "hydrogen": [{"nearest_O_Å": 0.967, "next_O_Å": 2.29, "between_those_O_Å": 2.81, "nearest_O's_metals": "Zn at 1.93 Å (4 O), Zn at 2.02 Å (4 O)", "Bader_charge_e": 0.55}], "atoms_within_3.5_Å_of_the_moving_H_xyz": "H 0.00 0.00 0.00; O -0.79 0.19 -0.53; Zn 0.29 0.64 -2.17; O 0.11 -2.20 0.64; Zn -1.64 -1.54 -0.50; Zn -1.16 1.01 1.91; O 1.70 -0.61 -1.74; O -0.26 2.42 0.91; Zn 1.98 -1.73 -0.05; Zn -0.10 -2.34 2.55", "imaginary_wavenumber_cm⁻¹": 99}, "end": {"hydrogen_is": "a hydroxyl", "hydrogen": [{"nearest_O_Å": 1.019, "next_O_Å": 1.57, "between_those_O_Å": 2.59, "nearest_O's_metals": "Zn at 1.95 Å (4 O), Zn at 2.04 Å (4 O), Zn at 2.06 Å (4 O)", "Bader_charge_e": 0.62}]}, "end_over_the_start_eV": {"r²SCAN": 0.31, "HSE06": 0.27, "DD-PBE0": 0.26, "HISS": 0.19, "HSE06, relaxed": 0.27}, "barrier_eV": {"r²SCAN": 0.61, "HSE06": 0.61, "DD-PBE0": 0.6, "HISS": 0.55, "HSE06, relaxed": 0.62}, "barrier's_range_across_methods": {"eV": 0.07, "percent_of_their_mean": 12}, "zero-point_change_eV": 0.02, "rates": {"100 °C": {"prefactor_THz": 2.5, "log10_of_the_rate_per_second": {"r²SCAN": 4.1, "HSE06": 4.1, "DD-PBE0": 4.3, "HISS": 5.0, "HSE06, relaxed": 4.1}, "range_in_decades": 1.0, "H's_rate_over_D's": 0.9}, "250 °C": {"prefactor_THz": 3.2, "log10_of_the_rate_per_second": {"r²SCAN": 6.6, "HSE06": 6.6, "DD-PBE0": 6.7, "HISS": 7.2, "HSE06, relaxed": 6.6}, "range_in_decades": 0.7, "H's_rate_over_D's": 0.9}, "400 °C": {"prefactor_THz": 3.6, "log10_of_the_rate_per_second": {"r²SCAN": 8.0, "HSE06": 8.0, "DD-PBE0": 8.1, "HISS": 8.5, "HSE06, relaxed": 7.9}, "range_in_decades": 0.5, "H's_rate_over_D's": 0.9}}}, {"hop": "the proton moves to another O", "saddles_on_the_way": 1, "H_moves_Å": [1.92], "film's_change": {"furthest_move": "Zn by 2.05 Å", "move_over_0.5_Å": "2 Zn and 2 O", "bonds_broken": "3 Zn–O", "bonds_made": "3 Zn–O"}, "saddle": {"its_unstable_mode_moves_most": "H", "hydrogen": [{"nearest_O_Å": 0.993, "next_O_Å": 1.7, "between_those_O_Å": 2.55, "nearest_O's_metals": "Ga at 1.90 Å (4 O), Zn at 1.99 Å (4 O), Zn at 2.15 Å (4 O)", "Bader_charge_e": 0.62}], "atoms_within_3.5_Å_of_the_moving_H_xyz": "H 0.00 0.00 0.00; O -0.07 0.73 0.67; O -0.87 -1.33 -0.60; Zn -1.02 -0.94 1.64; Ga -1.34 1.94 -0.06; Zn 0.45 -1.07 -2.13; Zn 1.24 1.04 2.13; O -2.37 1.14 -1.27; O 0.95 0.72 -2.79; Zn -2.25 -0.65 -2.03; O -2.70 -0.13 1.60; O 0.30 -0.57 3.15; O 2.27 2.22 0.89; O -0.33 3.11 -1.21; O 1.89 -2.26 -1.73", "imaginary_wavenumber_cm⁻¹": 109}, "end": {"hydrogen_is": "a hydroxyl", "hydrogen": [{"nearest_O_Å": 0.977, "next_O_Å": 2.27, "between_those_O_Å": 3.15, "nearest_O's_metals": "Ga at 1.95 Å (4 O), Zn at 2.08 Å (4 O), Zn at 2.09 Å (4 O)", "Bader_charge_e": 0.6}]}, "end_over_the_start_eV": {"r²SCAN": 0.29, "HSE06": 0.34, "DD-PBE0": 0.35, "HISS": 0.37, "HSE06, relaxed": 0.33}, "barrier_eV": {"r²SCAN": 0.77, "HSE06": 0.77, "DD-PBE0": 0.78, "HISS": 0.8, "HSE06, relaxed": 0.77}, "barrier's_range_across_methods": {"eV": 0.03, "percent_of_their_mean": 4}, "zero-point_change_eV": -0.05, "rates": {"100 °C": {"prefactor_THz": 130.0, "log10_of_the_rate_per_second": {"r²SCAN": 3.8, "HSE06": 3.7, "DD-PBE0": 3.6, "HISS": 3.4, "HSE06, relaxed": 3.7}, "range_in_decades": 0.4, "H's_rate_over_D's": 1.1}, "250 °C": {"prefactor_THz": 120.0, "log10_of_the_rate_per_second": {"r²SCAN": 6.7, "HSE06": 6.6, "DD-PBE0": 6.5, "HISS": 6.4, "HSE06, relaxed": 6.6}, "range_in_decades": 0.3, "H's_rate_over_D's": 1.1}, "400 °C": {"prefactor_THz": 110.0, "log10_of_the_rate_per_second": {"r²SCAN": 8.3, "HSE06": 8.3, "DD-PBE0": 8.2, "HISS": 8.1, "HSE06, relaxed": 8.3}, "range_in_decades": 0.2, "H's_rate_over_D's": 1.0}}}, {"hop": "the proton moves to another O", "saddles_on_the_way": 2, "H_moves_Å": [2.57], "film's_change": {"furthest_move": "Zn by 1.12 Å", "move_over_0.5_Å": "1 Zn and 2 O", "bonds_broken": "1 Zn–O", "bonds_made": "2 Zn–O"}, "saddle": {"its_unstable_mode_moves_most": "H", "hydrogen": [{"nearest_O_Å": 1.127, "next_O_Å": 1.38, "between_those_O_Å": 2.47, "nearest_O's_metals": "Ga at 1.89 Å (4 O), Zn at 2.09 Å (4 O), Zn at 2.23 Å (4 O)", "Bader_charge_e": 0.62}], "atoms_within_3.5_Å_of_the_moving_H_xyz": "H 0.00 0.00 0.00; O -0.38 0.99 -0.37; O 0.83 -1.08 0.22; Zn -0.43 -0.03 -2.19; Ga 0.70 2.08 0.74; Zn 1.04 -0.62 2.21; O -0.76 -0.01 2.41; Zn 2.20 -0.83 -1.18; O 1.90 1.02 1.56; Zn 0.32 -2.92 0.26; O 1.04 -1.09 -2.87; Zn -2.05 2.22 -1.21; O -2.16 -0.71 -2.37; Zn -3.30 -0.85 -0.76", "imaginary_wavenumber_cm⁻¹": 506}, "end": {"hydrogen_is": "a hydroxyl", "hydrogen": [{"nearest_O_Å": 1.002, "next_O_Å": 1.72, "between_those_O_Å": 2.66, "nearest_O's_metals": "Ga at 1.91 Å (4 O), Zn at 2.06 Å (4 O), Zn at 2.25 Å (4 O)", "Bader_charge_e": 0.62}]}, "end_over_the_start_eV": {"r²SCAN": 0.27, "HSE06": 0.26, "DD-PBE0": 0.26, "HISS": 0.24, "HSE06, relaxed": 0.26}, "barrier_eV": {"r²SCAN": 0.78, "HSE06": 0.81, "DD-PBE0": 0.83, "HISS": 0.87, "HSE06, relaxed": 0.81}, "barrier's_range_across_methods": {"eV": 0.08, "percent_of_their_mean": 10}, "zero-point_change_eV": -0.11, "rates": {"100 °C": {"prefactor_THz": 490.0, "log10_of_the_rate_per_second": {"r²SCAN": 4.1, "HSE06": 3.8, "DD-PBE0": 3.5, "HISS": 3.0, "HSE06, relaxed": 3.8}, "range_in_decades": 1.1, "H's_rate_over_D's": 3.0}, "250 °C": {"prefactor_THz": 210.0, "log10_of_the_rate_per_second": {"r²SCAN": 6.8, "HSE06": 6.6, "DD-PBE0": 6.4, "HISS": 6.0, "HSE06, relaxed": 6.5}, "range_in_decades": 0.8, "H's_rate_over_D's": 2.2}, "400 °C": {"prefactor_THz": 130.0, "log10_of_the_rate_per_second": {"r²SCAN": 8.3, "HSE06": 8.1, "DD-PBE0": 7.9, "HISS": 7.6, "HSE06, relaxed": 8.1}, "range_in_decades": 0.6, "H's_rate_over_D's": 1.9}}}], "notes": ["It also shifts to and from a neighbouring place, over less than 0.2 eV and with too low a barrier back to count as a hop."]}, {"charge": "−1", "start": {"hydrogen_is": "H on metal", "hydrogen": [{"nearest_O_Å": 2.541, "its_metals": "Zn at 1.57 Å (3 O), Zn at 1.67 Å (3 O)", "Bader_charge_e": -0.41}]}, "search": "22 relaxations at neighbouring places, 14 NEBs and 18 saddles", "ionising": "It can give electrons to the conduction band, as it becomes a hydroxyl. In r²SCAN the lowest such way found has its top 1.93 eV over the start. That is only an upper bound, and has no rate, since the band lies well over its true edge at this k-point.", "hops": [{"hop": "H moves among the metals", "saddles_on_the_way": 3, "H_moves_Å": [3.78], "film's_change": {"furthest_move": "O by 1.14 Å", "move_over_0.5_Å": "7 O and 4 Zn", "bonds_broken": "1 Ga–O and 3 Zn–O", "bonds_made": "2 Zn–O"}, "saddle": {"its_unstable_mode_moves_most": "H", "hydrogen": [{"nearest_O_Å": 2.404, "its_metals": "Zn at 1.62 Å (3 O)", "Bader_charge_e": -0.41}], "atoms_within_3.5_Å_of_the_moving_H_xyz": "H 0.00 0.00 0.00; Zn -1.37 0.84 -0.22; Zn 1.29 -1.43 -1.18; O -0.49 -2.27 -0.62; Zn -0.55 -2.14 1.29; O -0.04 1.38 2.30; O 1.24 -1.37 1.97; O -1.71 0.32 -2.14; O -0.67 2.65 -0.45; Zn 0.59 2.80 0.94; Zn -2.08 -1.51 -1.75; Ga 0.61 -0.11 3.15; O 1.22 -0.48 -2.96; Zn -0.24 0.74 -3.37", "imaginary_wavenumber_cm⁻¹": 118}, "end": {"hydrogen_is": "H on metal", "hydrogen": [{"nearest_O_Å": 2.732, "its_metals": "Zn at 1.70 Å (3 O), Zn at 1.75 Å (4 O)", "Bader_charge_e": -0.45}]}, "end_over_the_start_eV": {"r²SCAN": 0.2, "HSE06": 0.17, "DD-PBE0": 0.19, "HISS": 0.21, "HSE06, relaxed": 0.17}, "barrier_eV": {"r²SCAN": 0.51, "HSE06": 0.5, "DD-PBE0": 0.51, "HISS": 0.51, "HSE06, relaxed": 0.51}, "barrier's_range_across_methods": {"eV": 0.01, "percent_of_their_mean": 2}, "zero-point_change_eV": -0.05, "rates": {"100 °C": {"prefactor_THz": 57.0, "log10_of_the_rate_per_second": {"r²SCAN": 6.9, "HSE06": 7.0, "DD-PBE0": 6.9, "HISS": 6.8, "HSE06, relaxed": 6.9}, "range_in_decades": 0.2, "H's_rate_over_D's": 1.4}, "250 °C": {"prefactor_THz": 43.0, "log10_of_the_rate_per_second": {"r²SCAN": 8.7, "HSE06": 8.8, "DD-PBE0": 8.8, "HISS": 8.7, "HSE06, relaxed": 8.8}, "range_in_decades": 0.1, "H's_rate_over_D's": 1.3}, "400 °C": {"prefactor_THz": 37.0, "log10_of_the_rate_per_second": {"r²SCAN": 9.7, "HSE06": 9.8, "DD-PBE0": 9.8, "HISS": 9.7, "HSE06, relaxed": 9.8}, "range_in_decades": 0.1, "H's_rate_over_D's": 1.2}}}, {"hop": "from H on metal to a hydroxyl", "saddles_on_the_way": 1, "H_moves_Å": [1.67], "film's_change": {"furthest_move": "Zn by 0.31 Å"}, "saddle": {"its_unstable_mode_moves_most": "H", "hydrogen": [{"nearest_O_Å": 1.336, "next_O_Å": 2.61, "between_those_O_Å": 3.03, "nearest_O's_metals": "Ga at 1.89 Å (4 O), Zn at 1.97 Å (4 O), Zn at 2.28 Å (4 O)", "its_metals": "Zn at 1.80 Å (3 O), Zn at 1.83 Å (3 O)", "Bader_charge_e": 0.06}], "atoms_within_3.5_Å_of_the_moving_H_xyz": "H 0.00 0.00 0.00; O 0.68 0.66 0.94; Zn -1.02 0.28 -1.46; Zn -0.14 -1.80 -0.35; Ga 1.32 -0.80 1.95; O -0.06 1.99 -1.68; Zn -0.73 1.53 1.99; Zn 1.20 2.45 -0.38; O 1.65 -2.14 0.72; O -1.30 -2.53 1.09; O -2.05 0.09 2.31; O -2.76 1.18 -1.30; O 0.27 -2.62 -2.06; Ga -1.51 -1.64 2.68", "imaginary_wavenumber_cm⁻¹": 1154}, "end": {"hydrogen_is": "a hydroxyl", "hydrogen": [{"nearest_O_Å": 1.014, "next_O_Å": 2.59, "between_those_O_Å": 3.09, "nearest_O's_metals": "Ga at 1.92 Å (4 O), Zn at 2.00 Å (4 O), Zn at 2.50 Å (4 O)", "Bader_charge_e": 0.47}], "trapped_electrons": {"of_the_highest_filled_level": "Zn with 3 O has 17% (and gains 0.51 e), Zn with 3 O has 16% (and gains 0.45 e)", "closest_of_those_metals": "Zn–Zn at 2.49 Å, against 3.67 in the perfect film"}}, "end_over_the_start_eV": {"r²SCAN": 0.49, "HSE06": 0.53, "DD-PBE0": 0.59, "HISS": 0.74, "HSE06, relaxed": 0.53}, "barrier_eV": {"r²SCAN": 0.73, "HSE06": 0.8, "DD-PBE0": 0.85, "HISS": 0.99, "HSE06, relaxed": 0.8}, "barrier's_range_across_methods": {"eV": 0.27, "percent_of_their_mean": 32}, "zero-point_change_eV": -0.07, "rates": {"100 °C": {"prefactor_THz": 62.0, "log10_of_the_rate_per_second": {"HSE06": 3.0, "DD-PBE0": 2.3, "HISS": 0.4, "HSE06, relaxed": 2.9}, "range_in_decades": 2.6, "H's_rate_over_D's": 3.3}, "250 °C": {"prefactor_THz": 24.0, "log10_of_the_rate_per_second": {"HSE06": 5.7, "DD-PBE0": 5.2, "HISS": 3.8, "HSE06, relaxed": 5.6}, "range_in_decades": 1.8, "H's_rate_over_D's": 2.2}, "400 °C": {"prefactor_THz": 16.0, "log10_of_the_rate_per_second": {"HSE06": 7.2, "DD-PBE0": 6.8, "HISS": 5.8, "HSE06, relaxed": 7.2}, "range_in_decades": 1.4, "H's_rate_over_D's": 1.8}}, "notes": ["At the saddle, in r²SCAN, the highest filled level lies over the conduction edge or within 0.3 eV of it, so in a larger cell the band may take its electrons.", "At the end, in r²SCAN, the highest filled level lies over the conduction edge or within 0.3 eV of it, so in a larger cell the band may take its electrons."]}]}], "note_on_the_runs": "A run of rough relaxations has up to four, with the time of all and the steps of the longest.", "run_times": ["rough r²SCAN relaxations of a search, in our DFT code, 14 runs (151 atoms): 356 to 1,513 s each on 4 vCPUs (AMD EPYC, Intel Xeon).", "rough r²SCAN bands, with their saddles and descents, in our DFT code, 30 runs (151 atoms): 290 to 3,461 s each on 8 vCPUs (AMD EPYC, Intel Xeon).", "rough r²SCAN bands, with their saddles and descents, in our DFT code, 18 runs (151 atoms): 233 to 4,272 s each on 4 vCPUs (AMD EPYC, Intel Xeon).", "r²SCAN saddle search and single point, in our DFT code, 6 runs (151 atoms): 470 to 1,411 s each on 8 vCPUs (Intel Xeon).", "single points in HSE06, DD-PBE0, HISS, with the search for lower states, in our DFT code, 10 runs (151 atoms): 37 to 86 s each on one H100.", "HSE06 saddle search and single point, in our DFT code, 5 runs (151 atoms): 24 to 38 s each on one H100.", "r²SCAN relaxation and single point, in our DFT code, 5 runs (151 atoms): 472 to 581 s each on 8 vCPUs (Intel Xeon).", "HSE06 relaxation and single point, in our DFT code, 5 runs (151 atoms): 20 to 32 s each on one H100.", "the whole cell's rough r²SCAN force constants, by finite differences, in our DFT code, 9 runs (151 atoms): 143 to 200 s each on one H100.", "single points in r²SCAN, HSE06, DD-PBE0, HISS, with the search for lower states, in our DFT code, 3 runs (151 atoms): 39 to 59 s each on one H100."]}